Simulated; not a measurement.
{"formula": "BaMg2Ag4", "space_group": "I4/mmm", "property": "surface energy and work function", "of": {"face": "(1 0 1)", "terminations": ["Ba, with Mg at 1.14 Å beneath it as cut", "Mg, with 2 Ag at 0.27 Å beneath it as cut"]}, "method": {"name": "r²SCAN on a slab", "program": "dft", "known_error": "In our r²SCAN tests, work functions were 0.2 eV too low on average and up to 0.7 (37 faces of 16 crystals), and five elements' mean surface energies within 21% of measurement; compounds' are untested."}, "notes": ["The surface stress is rough: in our test on one face of a metal, it went from 0.8 to 1.9 N/m with the mesh and the thickness.", "The cut breaks 17.4 Ba–Ag (3.21 to 3.52 Å), 11.6 Mg–Ag (3.04 Å), 5.8 Ag–Ag (3.15 Å) and 2.9 Mg–Mg (2.90 Å) bonds per nm², for the two new faces together.", "The slab's two sides differ, so its energy and stress are their means, and any pair of numbers is in the order of the terminations.", "The slab is bare and stoichiometric. A learned potential (PET-OMat) chose its cut and starting positions, from which r²SCAN relaxed it, with its middle held. A reconstruction may have been missed, and no other thickness was tried."], "structure": {"cell": {"a": 7.353, "c": 5.805}, "sites": [["Ba", "2a", 0, 0, 0], ["Mg", "4d", 0, 0.5, 0.25], ["Ag", "8h", 0.3089, 0.3089, 0]], "relaxed_in": "r²SCAN", "starting_structure": "a calculated one from the Alexandria database", "slab": {"atoms": 21, "thickness_A": 13.7, "surface_cell": {"a": 5.95, "b": 5.95, "gamma": 76.3}}}, "values": {"mean_surface_energy_J_per_m2": 0.76, "work_function_eV": [2.06, 3.59], "mean_tensile_surface_stress_averaged_over_directions_N_per_m": 0.6, "outer_atoms_move_out_from_slab_middle_A": [{"Ba": -0.02}, {"Mg": -0.17}]}, "ground_state": {"method": "r²SCAN", "program": "dft", "energy_above_hull_meV_per_atom": 38, "magnetic_order": "none"}, "notes_on_the_results": {"notes": ["Another cut of this face gives 0.76 J/m²."]}, "run_times": {"this_property": ["The learned potential PET-OMat, first guess at the structure, which DFT may not use (7 atoms): 8 s on 4 vCPUs (AMD EPYC).", "The learned potential PET-OMat, screening and relaxations of candidate slabs, 3 runs (at most 112 atoms): from 42 s (1 face) to 3.7 min (12 faces) on 16 vCPUs, summing to 5.1 min.", "r²SCAN relaxation in a fixed cell, 4 runs (cell with vacuum, 4 steps): from 23 s (28 atoms, 35 k-points) to 82 s (21 atoms, 49 k-points) on 16 vCPUs, summing to 3.3 min.", "r²SCAN single point, 5 runs: from 27 s (28 atoms, 80 k-points, cell with vacuum) to 99 s (21 atoms, 100 k-points, cell with vacuum) on 16 vCPUs, summing to 5.2 min.", "r²SCAN single point, 3 runs (7 atoms): from 49 s (1,300 k-points) to 94 s (1,440 k-points) on 4 vCPUs (AMD EPYC), summing to 3.4 min.", "Together these used 3.9 vCPU-hours.", "These runs were for 4 cuts of its faces together."]}}